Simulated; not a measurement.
{"formula": "Ag2SnTeS2", "space_group": "Imm2", "property": "surface energy and band edges", "of": {"face": "(1 0 1)", "terminations": ["half a plane of Ag, with Sn at 0.29 Å beneath it as cut", "half a plane of Ag, with TeS2 at 2.50 Å beneath it as cut"]}, "method": {"name": "r²SCAN+rVV10 on a slab", "program": "dft"}, "notes": ["The cut leaves half of one plane on each side, and a face that ends in a whole plane can have very different values.", "The cut breaks 6.5 Ag–S (2.52 to 2.53 Å), 2.2 Ag–Te (2.85 Å) and 2.2 Sn–Te (2.81 Å) bonds per nm², for the two new faces together.", "The slab's two sides differ, so its energy and stress are their means, and any pair of numbers is in the order of the terminations.", "The slab is bare and stoichiometric. A learned potential (PET-OMat) chose its cut.", "The values leave out spin–orbit coupling.", "The remaining notes are on the crystal's structure and ground state.", "r²SCAN+rVV10 puts Cu's and Ag's filled d levels too high, so such a compound's gap is typically 0.6 to 1.1 eV too narrow, and can close."], "caution": "Some of these results are doubtful; see the notes after them.", "structure": {"cell": {"a": 4.295, "b": 12.346, "c": 6.053}, "sites": [["Ag", "4d", 0, 0.3155, 0], ["Sn", "2a", 0, 0, 0.0825], ["Te", "2b", 0, 0.5, 0.284], ["S", "4d", 0, 0.1661, 0.286]], "relaxed_in": "r²SCAN+rVV10", "starting_structure": "a calculated one, made by putting other elements into a structure from the Materials Project or the Crystallography Open Database and relaxing it with the learned potential PET-OMat", "slab": {"atoms": 72, "thickness_A": 21.0, "surface_cell": {"a": 7.42, "b": 12.35, "gamma": 90.0}}}, "values": {"mean_surface_energy_J_per_m2": null, "ionisation_energy_eV": null, "electron_affinity_eV": null}, "ground_state": {"method": "r²SCAN+rVV10", "program": "dft", "energy_above_hull_meV_per_atom": 67, "magnetic_order": "none"}, "notes_on_the_results": {"notes": ["As cut, the slab seems to have an electric field inside, from a polar cut or from charge that passes between its sides, and it wasn't relaxed. Another termination of this face needn't have one. Such a field tilts a slab's levels, and makes its energy depend on its thickness. So its figures are unreliable, and none is given as a value."], "on_the_method": {"known_error": "None applies, since it gives no value."}}, "run_times": {"this_property": ["The learned potential PET-OMat, first guess at the structure, which DFT may not use (6 atoms): 7 s on 4 vCPUs (Intel Xeon).", "The learned potential PET-OMat, screening and relaxations of candidate slabs, 5 runs (at most 128 atoms): from 23 s (1 face) to 2.5 min (14 faces) on 16 vCPUs, summing to 6.2 min.", "r²SCAN+rVV10 single point, 16 runs: from 18 s (12 atoms, 112 k-points) to 6.7 min (84 atoms, 32 k-points, cell with vacuum) on 16 vCPUs (AMD EPYC), summing to 29 min.", "r²SCAN+rVV10 single point, 8 runs: from 16 s (6 atoms, 160 k-points) to 47 s (18 atoms, 35 k-points, cell with vacuum) on 4 vCPUs (AMD EPYC), summing to 3.8 min.", "r²SCAN+rVV10 relaxation in a fixed cell, 3 runs (cell with vacuum): from 26 s (24 atoms, 24 k-points, 4 steps) to 89 s (48 atoms, 8 k-points, 7 steps) on 16 vCPUs (AMD EPYC), summing to 2.5 min.", "r²SCAN+rVV10 single point with band energies (24 atoms, 35 k-points, bands at 26 k-points, cell with vacuum): 50 s on 16 vCPUs (AMD EPYC).", "r²SCAN+rVV10 single point with band energies (6 atoms, 135 k-points, bands at 1 k-point): 9 s on 4 vCPUs (AMD EPYC).", "HSE06 single point with band energies (6 atoms, 135 k-points, bands at 4 k-points): 42 s on 16 vCPUs (Intel Xeon).", "HSE06 single point, 2 runs: 60 s (6 atoms, 135 k-points) and 2.9 min (18 atoms, 12 k-points, cell with vacuum) on 16 vCPUs.", "Together these used 12 vCPU-hours.", "These runs were for 7 cuts of its faces together."]}}